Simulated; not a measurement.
{"formula": "Mn2VF6", "space_group": "P4_2/mnm", "property": "relaxed structure and formation energy", "method": {"name": "r²SCAN+U (U = 1.7 eV on Mn and 1 eV on V)", "program": "dft", "known_error": "On oxides and halides with a U in our tests, it missed measured formation enthalpies by 0.03 eV per atom and volumes by 1% on average. Its competing phases and elements may have used any of our builds. Put on one zero, their energies agreed within 0.13 meV per atom in nine of ten, but about one magnetic run in fifty ended in another state."}, "notes": ["A learned potential took the relaxation's first steps, and DFT finished it. No distortion of lower symmetry was looked for, except any that an order of spins or orbitals brings, so the crystal may be unstable against one.", "The hull is built from a list of measured and predicted phases of these elements, in the same method. Most of those were relaxed by a learned potential and then loosely by DFT, which in a few left the potential's cell as it was.", "The energies of the metals with a U, and of O₂, F₂ and Cl₂, each have a shift that is fitted to measured formation enthalpies.", "In our tests on fluorides of Cr and Co, the method favoured the metal's higher valence by about 0.2 eV per metal atom, which bears on the energy above the hull.", "A label such as F1 counts that element's sites, in the structure's order.", "The formation energy is relative to Mn's fitted energy, V's fitted energy and F₂'s fitted energy.", "Our list of phases has no other structure of this formula, so none was compared.", "In our tests on five chlorides and bromides, the gap in r²SCAN with a U was up to 1.5 eV too narrow. We have tested no fluoride, whose gap may be several eV too narrow.", "r²SCAN+U can choose the wrong magnetic order, or give one to a crystal that really has none."], "structure": {"cell": {"a": 4.859, "c": 9.896}, "sites": [["Mn", "4e", 0, 0, 0.3339], ["V", "2a", 0, 0, 0], ["F", "4f", 0.3031, 0.3031, 0], ["F", "8j", 0.3069, 0.3069, 0.3354]], "relaxed_in": "r²SCAN+U (U = 1.7 eV on Mn and 1 eV on V)", "before_relaxation": {"source": "a calculated one from the Alexandria database", "space_group": "P4_2/mnm", "cell": {"a": 4.948, "c": 9.999}, "sites": [["Mn", "4e", 0, 0, 0.3338], ["V", "2a", 0, 0, 0], ["F", "4f", 0.3043, 0.3043, 0], ["F", "8j", 0.3064, 0.3064, 0.3348]]}}, "values": {"formation_energy_eV_per_atom": -2.967, "energy_above_hull_meV_per_atom": 2, "band_gap_eV": 2.01, "gap_is_direct": true, "least_direct_gap_eV": 2.01, "density_g_per_cm3": 3.91, "volume_Å3_per_atom": 12.98, "magnetic_order": "antiferromagnetic", "kind_of_order_is_decided_in_this_method": true, "net_moment_μB_per_formula_unit": 0.0, "dimensions_of_bonding": 3, "is_polar": false, "nearest_neighbours_Å": {"V–F": 2.08, "Mn–F": 2.11}, "neighbours": {"Mn": "6 F (2 at 2.11, 2 at 2.13 and 2 at 2.14 Å) [MnF₆ octahedron, angles 77 to 102°]", "V": "6 F (2 at 2.08 and 4 at 2.10 Å) [VF₆ octahedron, angles 78 to 102°]", "F1": "1 V at 2.08 Å and 2 Mn at 2.13 Å", "F2": "1 V at 2.10 Å and 2 Mn at 2.11 and 2.14 Å"}, "shortest_distances_of_other_pairs_Å": {"Mn–Mn": 3.29, "Mn–V": 3.3}, "lowest_mixture_of_other_formulas": [{"formula": "MnF2", "space_group": "P4_2/mnm", "share_of_atoms": 0.667, "formation_energy_eV_per_atom": -2.953, "structure_is_from": "the Materials Project"}, {"formula": "VF2", "space_group": "P4_2/mnm", "share_of_atoms": 0.333, "formation_energy_eV_per_atom": -2.998, "structure_is_from": "the Materials Project"}], "energy_above_that_mixture_meV_per_atom": 2}, "notes_on_the_results": {"notes": ["Through its 6 F, Mn shares edges with 1 Mn and 1 V, and corners with 4 Mn (Mn–F–Mn 128°) and 4 V. Through its 6 F, V shares edges with 2 Mn, and corners with 8 Mn.", "The relaxed crystal is itself among the listed phases, one from Alexandria.", "Occupations of the d shells' natural orbitals, out of 1 for each spin, with U = 1.7 eV on Mn and 1 eV on V: Mn, majority 1.00 × 3, 0.99 × 2 and minority 0.07 × 2, 0.02 × 3; V, majority 1.00, 0.99 × 2, 0.11, 0.10 and minority 0.10, 0.09, 0.04, 0.03 × 2.", "The band gap is direct, at Γ."]}, "run_times": {"relaxation_and_ground_state": ["The learned potential PET-OMat, first guess at the structure, which DFT may not use (18 atoms): 7 s on 4 vCPUs (AMD EPYC).", "r²SCAN+U single point, 19 runs (spin-polarised): from 11 s (18 atoms, 75 k-points, light settings) to 30 s (36 atoms, 32 k-points, light settings) on 4 vCPUs (AMD EPYC), summing to 6.2 min.", "r²SCAN+U single point, 6 runs (spin-polarised): from 10 s (18 atoms, 192 k-points) to 18 s (36 atoms, 32 k-points, light settings) on 16 vCPUs (AMD EPYC), summing to 79 s.", "r²SCAN+U relaxation (18 atoms, 75 k-points, spin-polarised, 6 steps): 11 s on 16 vCPUs (AMD EPYC).", "r²SCAN+U single point with band energies, 2 runs (18 atoms, 192 k-points, spin-polarised): 12 s (bands at 5 k-points) and 20 s (bands at 66 k-points) on 16 vCPUs (AMD EPYC).", "Together these used 58 vCPU-minutes."]}}